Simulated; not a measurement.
{"material": "amorphous Si₀.₉Al₀.₁O₁.₄₂N₀.₃₅ on Si₃Ge", "family": "amorphous insulators on silicon, germanium and other cubic channels", "design": {"channel": "Si3Ge", "host": "Si", "guest": "Al", "share": 0.1, "nitrogen": 0.2}, "what": "one periodic stack of amorphous Si₀.₉Al₀.₁O₁.₄₂N₀.₃₅ and Si₃Ge(001), with two interfaces", "formula": "Al5Ge24N21O82Si109", "method": "A stack is periodic, with two abrupt interfaces on Si₃Ge(001), and has no native oxide, interlayer, hydrogen or fixed charge. The insulator has just enough extra anions to take the electrons of the faces' cut bonds. The channel is an unstrained, ordered cell of eight atoms, and not a random alloy. The insulator was melted and quenched between the faces by the learned potential PET-MAD, with every mass set to 25 u, under restraints that keep the channel whole, its back bonds free of anions, the anions apart and the film unpolarised. Then r²SCAN relaxed it for up to about eight steps at one k-point, with the channel's inner planes held, and lined up the two sides by the potentials at their atoms. The insulator's edges are medians over 6 cells of the glass alone, which PET-MAD quenched and r²SCAN relaxed. They are from PBE0 with 1/ε∞ of exact exchange, in one snapshot of PET-MAD's zero-point and 300 K vibrations. The channel's edges are HSE06's at r²SCAN's lattice, with the valence edge raised as spin–orbit coupling raises r²SCAN's. The code is our DFT code, but for the channel's lattice and spin–orbit shift and the glass's ε∞, which are VASP's.", "check_against_measurements": {"summary": "This method failed its check, against internal photoemission from one group on 12 channels and photoemission from seven groups on silicon. Between channels, a change in the insulator's conduction edge over the channel's valence edge was 0.68 eV off (root mean square), where 0.5 was allowed and predicting no change gives 0.70. A change of insulator was 0.69 eV off for electrons, against 0.64, and 0.87 for holes, against 0.92. Without silica, both were about twice as far off as predicting no change. Against internal photoemission, the conduction edges of insulators other than silica lay 0.5 eV too low on silicon, on average, and 0.5 eV too high on germanium. Barriers for holes were 0.7 eV too high on average, and Al₂O₃'s and HfO₂'s on silicon 0.9 to 2.3 eV too high. Nine of the alloy channels weren't compared, SiGe among them. The channel's gap, which the barrier for electrons subtracts, is unchecked, as are the density, the permittivity and the bonds.", "properties": {}}, "caveats": ["The potential feels no long-range field, and it sets where the ions near the interface end up, and so the interface's dipole. Melting eight pairs again in r²SCAN moved their mean barriers by up to 0.7 eV, and the standard errors leave that out.", "A stack has a gap if r²SCAN gives it over 0.3 eV at its one k-point. The others are averaged in, and the mean is unsound if they are the majority.", "By our own rule, a cell is partly crystallised if its cations' strongest Bragg peak is over half a perfect crystal's. Glassy ones have 0.15 to 0.4 of it, and some lie between.", "The hybrid's gaps of these glasses can miss those of real films by about 2 eV either way. Silica's is 9.9 eV against a measured 8.9 (Afanas'ev and Stesmans, 2000)."], "against_photoemission": "This very pair wasn't compared. In the check's SiO₂ on Si, the insulator's conduction edge over the channel's valence edge is 0.11 eV below the median of 3 series of measurements (whose values span 0.2 eV), and the barrier for holes is 1.13 eV above the median of 5 series of measurements (whose values span 0.5 eV). Nitrogen moves the valence edge, and this design may miss by another amount.", "this_stack": {"electron_barrier_ev": null, "hole_barrier_ev": null, "r2scan_gap_at_one_k_point_ev": 0.125}, "mean_of_all_stacks": {"electron_barrier_ev": null, "hole_barrier_ev": null, "percent_with_a_gap": 40.0}, "partly_crystallised": false, "strongest_bragg_peak_of_the_cations": 0.203, "mean_atom_of_the_channel_faces": {"bonds_to_insulator_anions": 1.875, "bonds_to_insulator_cations": 0.062, "bonds_along_the_face": 0.0, "share_with_under_four_bonds": 0.062}, "largest_force_left_ev_angstrom": 0.116, "quench_ps": 13.8, "structure_from_learned_potential": {"lattice_angstrom": [[10.99, 0.0, 0.0], [0.0, 10.99, 0.0], [0.0, 0.0, 31.525]], "sites_fractional": [["Si", 0.9818, 0.9888, 0.4342], ["Si", 0.2893, 0.2695, 0.4389], ["Si", 0.0162, 0.5026, 0.4304], ["Si", 0.1965, 0.726, 0.434], ["Si", 0.4383, 0.9781, 0.4358], ["Si", 0.7221, 0.2797, 0.4447], ["Si", 0.4754, 0.4945, 0.4373], ["Si", 0.774, 0.7816, 0.4338], ["Ge", 0.131, 0.3598, 0.3931], ["Si", 0.3761, 0.132, 0.3905], ["Ge", 0.1084, 0.8735, 0.3879], ["Si", 0.366, 0.6357, 0.3964], ["Ge", 0.6148, 0.3877, 0.3923], ["Si", 0.8663, 0.1446, 0.4006], ["Ge", 0.6074, 0.8748, 0.3969], ["Si", 0.874, 0.6274, 0.3927], ["Si", 0.9953, 0.245, 0.3503], ["Ge", 0.248, 0.0014, 0.3482], ["Si", 0.9923, 0.7438, 0.3458], ["Ge", 0.2513, 0.5004, 0.3498], ["Si", 0.5024, 0.2518, 0.348], ["Ge", 0.7451, 0.0076, 0.3532], ["Si", 0.4956, 0.748, 0.35], ["Ge", 0.7502, 0.5033, 0.3486], ["Si", 0.1236, 0.1264, 0.305], ["Si", 0.3764, 0.3736, 0.305], ["Si", 0.1236, 0.6264, 0.305], ["Si", 0.3764, 0.8736, 0.305], ["Si", 0.6236, 0.1264, 0.305], ["Si", 0.8764, 0.3736, 0.305], ["Si", 0.6236, 0.6264, 0.305], ["Si", 0.8764, 0.8736, 0.305], ["Si", 0.9986, 0.0014, 0.2624], ["Si", 0.2514, 0.2486, 0.2624], ["Si", 0.9986, 0.5014, 0.2624], ["Si", 0.2514, 0.7486, 0.2624], ["Si", 0.4986, 0.0014, 0.2624], ["Si", 0.7514, 0.2486, 0.2624], ["Si", 0.4986, 0.5014, 0.2624], ["Si", 0.7514, 0.7486, 0.2624], ["Ge", 0.1236, 0.3736, 0.2188], ["Si", 0.3764, 0.1264, 0.2188], ["Ge", 0.1236, 0.8736, 0.2188], ["Si", 0.3764, 0.6264, 0.2188], ["Ge", 0.6236, 0.3736, 0.2188], ["Si", 0.8764, 0.1264, 0.2188], ["Ge", 0.6236, 0.8736, 0.2188], ["Si", 0.8764, 0.6264, 0.2188], ["Si", 0.9986, 0.2486, 0.1743], ["Ge", 0.2514, 0.0014, 0.1743], ["Si", 0.9986, 0.7486, 0.1743], ["Ge", 0.2514, 0.5014, 0.1743], ["Si", 0.4986, 0.2486, 0.1743], ["Ge", 0.7514, 0.0014, 0.1743], ["Si", 0.4986, 0.7486, 0.1743], ["Ge", 0.7514, 0.5014, 0.1743], ["Si", 0.1236, 0.1264, 0.1307], ["Si", 0.3764, 0.3736, 0.1307], ["Si", 0.1236, 0.6264, 0.1307], ["Si", 0.3764, 0.8736, 0.1307], ["Si", 0.6236, 0.1264, 0.1307], ["Si", 0.8764, 0.3736, 0.1307], ["Si", 0.6236, 0.6264, 0.1307], ["Si", 0.8764, 0.8736, 0.1307], ["Si", 0.0041, 0.9971, 0.0861], ["Si", 0.2577, 0.2404, 0.0869], ["Si", 0.0126, 0.489, 0.0876], ["Si", 0.249, 0.7495, 0.0884], ["Si", 0.5126, 0.9899, 0.0898], ["Si", 0.7519, 0.2489, 0.0884], ["Si", 0.5063, 0.4947, 0.0896], ["Si", 0.7595, 0.745, 0.0874], ["Ge", 0.1406, 0.3639, 0.0406], ["Si", 0.3946, 0.1149, 0.0476], ["Ge", 0.1286, 0.8698, 0.0392], ["Si", 0.3768, 0.6164, 0.0511], ["Ge", 0.6185, 0.3638, 0.0428], ["Si", 0.887, 0.1352, 0.0469], ["Ge", 0.6455, 0.8785, 0.0435], ["Si", 0.8962, 0.6238, 0.0465], ["Si", 0.9853, 0.2651, 0.9976], ["Ge", 0.2986, 0.9709, 0.9996], ["Si", 0.0478, 0.7014, 0.9985], ["Ge", 0.2752, 0.4952, 0.9968], ["Si", 0.5241, 0.2083, 0.9982], ["Ge", 0.7552, 0.0407, 0.9964], ["Si", 0.492, 0.7535, 0.0123], ["Ge", 0.7928, 0.4651, 0.0094], ["O", 0.2293, 0.9085, 0.7101], ["O", 0.5591, 0.6354, 0.5647], ["Si", 0.6583, 0.8326, 0.7642], ["O", 0.8674, 0.1324, 0.5224], ["Si", 0.7263, 0.3118, 0.7287], ["O", 0.7351, 0.4515, 0.8814], ["O", 0.9317, 0.9786, 0.7403], ["Si", 0.7502, 0.4373, 0.5303], ["O", 0.5296, 0.4511, 0.9203], ["N", 0.6032, 0.2447, 0.7557], ["O", 0.2779, 0.8467, 0.8876], ["Si", 0.1011, 0.5733, 0.8665], ["O", 0.1261, 0.5653, 0.6851], ["O", 0.1186, 0.6029, 0.4444], ["N", 0.8543, 0.9982, 0.9482], ["O", 0.8248, 0.9888, 0.5891], ["O", 0.7985, 0.7732, 0.6722], ["Si", 0.1947, 0.3805, 0.8735], ["O", 0.171, 0.7113, 0.7556], ["O", 0.1592, 0.7838, 0.4842], ["Si", 0.3379, 0.4477, 0.7422], ["O", 0.9196, 0.1403, 0.8814], ["Si", 0.0134, 0.1112, 0.5215], ["O", 0.5776, 0.7367, 0.7917], ["O", 0.7845, 0.6255, 0.9469], ["Si", 0.2276, 0.9807, 0.9026], ["N", 0.8922, 0.3737, 0.9814], ["O", 0.5392, 0.5441, 0.4806], ["O", 0.2501, 0.1555, 0.5711], ["Si", 0.3563, 0.0161, 0.8233], ["O", 0.8542, 0.7966, 0.8935], ["O", 0.7137, 0.3015, 0.6772], ["Si", 0.289, 0.9751, 0.6684], ["N", 0.9382, 0.7975, 0.5408], ["Si", 0.1483, 0.204, 0.678], ["O", 0.4211, 0.2673, 0.9689], ["N", 0.2902, 0.8838, 0.7995], ["N", 0.6024, 0.4179, 0.5485], ["O", 0.9812, 0.8482, 0.6238], ["N", 0.6238, 0.874, 0.7128], ["O", 0.7045, 0.9656, 0.8774], ["Al", 0.079, 0.7128, 0.5319], ["O", 0.6637, 0.041, 0.5294], ["Si", 0.9586, 0.1225, 0.7513], ["Si", 0.6495, 0.7596, 0.6759], ["O", 0.3916, 0.7537, 0.7263], ["O", 0.3784, 0.6791, 0.8355], ["Si", 0.8997, 0.6733, 0.9168], ["Si", 0.2328, 0.4838, 0.6627], ["O", 0.7646, 0.4566, 0.7382], ["Si", 0.2005, 0.9326, 0.4872], ["O", 0.6693, 0.1544, 0.8303], ["O", 0.9763, 0.4317, 0.4731], ["O", 0.2869, 0.0242, 0.9468], ["Si", 0.8516, 0.4761, 0.8523], ["O", 0.3648, 0.3038, 0.7427], ["N", 0.0756, 0.255, 0.5232], ["O", 0.3787, 0.3853, 0.4484], ["Si", 0.6997, 0.1371, 0.7795], ["Al", 0.8933, 0.8358, 0.7207], ["O", 0.6079, 0.6591, 0.895], ["Si", 0.5724, 0.2834, 0.5731], ["O", 0.9081, 0.348, 0.8365], ["O", 0.6273, 0.0847, 0.6647], ["O", 0.3882, 0.1379, 0.7968], ["O", 0.0037, 0.1461, 0.8009], ["O", 0.5235, 0.2852, 0.6228], ["N", 0.8825, 0.3936, 0.5561], ["Si", 0.503, 0.5402, 0.5316], ["O", 0.4952, 0.2016, 0.539], ["O", 0.4282, 0.8345, 0.5765], ["O", 0.4687, 0.0703, 0.7283], ["N", 0.6799, 0.9724, 0.7877], ["O", 0.2801, 0.1999, 0.485], ["O", 0.3623, 0.5756, 0.532], ["Si", 0.6475, 0.2157, 0.6416], ["N", 0.0647, 0.538, 0.5439], ["Si", 0.0063, 0.3949, 0.5221], ["Si", 0.2713, 0.8181, 0.748], ["O", 0.5873, 0.777, 0.6316], ["N", 0.4449, 0.5444, 0.7635], ["Si", 0.6288, 0.0122, 0.8386], ["Si", 0.5411, 0.9955, 0.6925], ["Si", 0.2843, 0.8602, 0.5755], ["Si", 0.9374, 0.7257, 0.6487], ["Al", 0.783, 0.7469, 0.5285], ["O", 0.3979, 0.8447, 0.9886], ["O", 0.1425, 0.7038, 0.8481], ["O", 0.9738, 0.5704, 0.7531], ["Al", 0.2391, 0.5229, 0.5617], ["O", 0.4875, 0.9771, 0.8443], ["O", 0.163, 0.6165, 0.9941], ["N", 0.0722, 0.0229, 0.4788], ["N", 0.7043, 0.205, 0.5903], ["O", 0.6729, 0.8399, 0.9453], ["O", 0.7913, 0.7357, 0.7553], ["O", 0.4322, 0.943, 0.6638], ["Si", 0.1546, 0.0734, 0.5983], ["O", 0.5488, 0.5167, 0.8356], ["O", 0.1988, 0.7411, 0.5679], ["N", 0.9489, 0.5721, 0.8793], ["O", 0.0294, 0.1749, 0.9589], ["O", 0.7299, 0.7271, 0.4775], ["N", 0.2347, 0.9502, 0.618], ["O", 0.7541, 0.3762, 0.4828], ["N", 0.0472, 0.0221, 0.5645], ["Si", 0.5619, 0.114, 0.5044], ["Si", 0.2708, 0.7776, 0.8419], ["O", 0.2665, 0.9432, 0.532], ["Si", 0.9466, 0.9079, 0.5785], ["N", 0.633, 0.128, 0.9767], ["O", 0.1643, 0.4987, 0.9067], ["O", 0.7982, 0.5846, 0.5403], ["Si", 0.9848, 0.2229, 0.8451], ["O", 0.056, 0.1824, 0.7182], ["O", 0.085, 0.1525, 0.6349], ["Si", 0.5611, 0.7732, 0.5811], ["Si", 0.4552, 0.1953, 0.7554], ["O", 0.2496, 0.5211, 0.6154], ["N", 0.3621, 0.5105, 0.6922], ["O", 0.2999, 0.9219, 0.4481], ["O", 0.2685, 0.118, 0.6809], ["Si", 0.6521, 0.6952, 0.9417], ["O", 0.0002, 0.7478, 0.6953], ["O", 0.4743, 0.0154, 0.4837], ["O", 0.0809, 0.9865, 0.9094], ["O", 0.3271, 0.3397, 0.8865], ["O", 0.1483, 0.4675, 0.8336], ["O", 0.2752, 0.3766, 0.5446], ["O", 0.0013, 0.7189, 0.9501], ["O", 0.1903, 0.3425, 0.6717], ["N", 0.9177, 0.6015, 0.6213], ["Si", 0.4875, 0.6216, 0.8072], ["Si", 0.6018, 0.5137, 0.8831], ["O", 0.5609, 0.6588, 0.9794], ["O", 0.1974, 0.4747, 0.7548], ["O", 0.8745, 0.8885, 0.4445], ["Al", 0.3964, 0.382, 0.9335], ["Si", 0.2304, 0.2479, 0.5318], ["Si", 0.8308, 0.572, 0.7624], ["Si", 0.9218, 0.5407, 0.5748], ["Si", 0.45, 0.6199, 0.7154], ["Si", 0.1132, 0.5863, 0.7356], ["O", 0.1104, 0.2612, 0.8685], ["O", 0.5891, 0.6388, 0.6975], ["O", 0.621, 0.188, 0.4649], ["O", 0.6767, 0.8255, 0.5577], ["Si", 0.7754, 0.905, 0.9156], ["N", 0.8197, 0.1973, 0.7509], ["O", 0.268, 0.061, 0.8615], ["Si", 0.9722, 0.0778, 0.9249], ["Si", 0.7686, 0.0936, 0.5599], ["O", 0.8036, 0.5552, 0.8116]]}, "structure_after_r2scan": {"lattice_angstrom": [[10.99, 0.0, 0.0], [0.0, 10.99, 0.0], [0.0, 0.0, 31.525]], "sites_fractional": [["Si", 0.9777, 0.9913, 0.4333], ["Si", 0.2891, 0.2752, 0.4378], ["Si", 0.0127, 0.5077, 0.4294], ["Si", 0.1927, 0.7294, 0.4328], ["Si", 0.4369, 0.9842, 0.4355], ["Si", 0.7207, 0.2812, 0.4447], ["Si", 0.4743, 0.5009, 0.439], ["Si", 0.7753, 0.7809, 0.4313], ["Ge", 0.1283, 0.3633, 0.3934], ["Si", 0.3773, 0.1374, 0.3901], ["Ge", 0.1073, 0.8786, 0.3871], ["Si", 0.3654, 0.6395, 0.3971], ["Ge", 0.6143, 0.3933, 0.3933], ["Si", 0.8647, 0.1482, 0.4007], ["Ge", 0.6037, 0.8754, 0.3975], ["Si", 0.8741, 0.6303, 0.3902], ["Si", 0.9957, 0.2459, 0.35], ["Ge", 0.2509, 0.0037, 0.3478], ["Si", 0.9946, 0.7455, 0.3448], ["Ge", 0.2523, 0.5018, 0.3501], ["Si", 0.5049, 0.255, 0.3477], ["Ge", 0.7445, 0.0081, 0.3534], ["Si", 0.4953, 0.7483, 0.3496], ["Ge", 0.7506, 0.5033, 0.3477], ["Si", 0.1236, 0.1264, 0.305], ["Si", 0.3764, 0.3736, 0.305], ["Si", 0.1236, 0.6264, 0.305], ["Si", 0.3764, 0.8736, 0.305], ["Si", 0.6236, 0.1264, 0.305], ["Si", 0.8764, 0.3736, 0.305], ["Si", 0.6236, 0.6264, 0.305], ["Si", 0.8764, 0.8736, 0.305], ["Si", 0.9986, 0.0014, 0.2624], ["Si", 0.2514, 0.2486, 0.2624], ["Si", 0.9986, 0.5014, 0.2624], ["Si", 0.2514, 0.7486, 0.2624], ["Si", 0.4986, 0.0014, 0.2624], ["Si", 0.7514, 0.2486, 0.2624], ["Si", 0.4986, 0.5014, 0.2624], ["Si", 0.7514, 0.7486, 0.2624], ["Ge", 0.1236, 0.3736, 0.2188], ["Si", 0.3764, 0.1264, 0.2188], ["Ge", 0.1236, 0.8736, 0.2188], ["Si", 0.3764, 0.6264, 0.2188], ["Ge", 0.6236, 0.3736, 0.2188], ["Si", 0.8764, 0.1264, 0.2188], ["Ge", 0.6236, 0.8736, 0.2188], ["Si", 0.8764, 0.6264, 0.2188], ["Si", 0.9986, 0.2486, 0.1743], ["Ge", 0.2514, 0.0014, 0.1743], ["Si", 0.9986, 0.7486, 0.1743], ["Ge", 0.2514, 0.5014, 0.1743], ["Si", 0.4986, 0.2486, 0.1743], ["Ge", 0.7514, 0.0014, 0.1743], ["Si", 0.4986, 0.7486, 0.1743], ["Ge", 0.7514, 0.5014, 0.1743], ["Si", 0.1236, 0.1264, 0.1307], ["Si", 0.3764, 0.3736, 0.1307], ["Si", 0.1236, 0.6264, 0.1307], ["Si", 0.3764, 0.8736, 0.1307], ["Si", 0.6236, 0.1264, 0.1307], ["Si", 0.8764, 0.3736, 0.1307], ["Si", 0.6236, 0.6264, 0.1307], ["Si", 0.8764, 0.8736, 0.1307], ["Si", 0.0054, 0.996, 0.0862], ["Si", 0.2564, 0.2405, 0.0868], ["Si", 0.0112, 0.4882, 0.0874], ["Si", 0.2487, 0.7489, 0.088], ["Si", 0.5125, 0.9917, 0.0892], ["Si", 0.7512, 0.2498, 0.0879], ["Si", 0.5047, 0.4958, 0.0895], ["Si", 0.7604, 0.7449, 0.0874], ["Ge", 0.1386, 0.3645, 0.0401], ["Si", 0.3915, 0.1154, 0.0472], ["Ge", 0.1273, 0.87, 0.0383], ["Si", 0.3746, 0.6154, 0.0506], ["Ge", 0.6171, 0.366, 0.0422], ["Si", 0.8857, 0.1322, 0.0475], ["Ge", 0.6428, 0.8751, 0.0431], ["Si", 0.8953, 0.6241, 0.0461], ["Si", 0.9819, 0.2615, 0.9972], ["Ge", 0.2969, 0.9706, 0.9992], ["Si", 0.0461, 0.7014, 0.9985], ["Ge", 0.2737, 0.4961, 0.9956], ["Si", 0.5227, 0.2094, 0.9984], ["Ge", 0.756, 0.035, 0.9972], ["Si", 0.4881, 0.7521, 0.0114], ["Ge", 0.7927, 0.4663, 0.0091], ["O", 0.2241, 0.9142, 0.7092], ["O", 0.5527, 0.6341, 0.5713], ["Si", 0.6548, 0.8364, 0.7632], ["O", 0.8616, 0.1347, 0.5218], ["Si", 0.7215, 0.3154, 0.7289], ["O", 0.7295, 0.4533, 0.8804], ["O", 0.9259, 0.9813, 0.7403], ["Si", 0.7472, 0.439, 0.531], ["O", 0.522, 0.4542, 0.9182], ["N", 0.5986, 0.2481, 0.7558], ["O", 0.2751, 0.8477, 0.8863], ["Si", 0.098, 0.5734, 0.8663], ["O", 0.1214, 0.5699, 0.6847], ["O", 0.1163, 0.6062, 0.4437], ["N", 0.8512, 0.9971, 0.9476], ["O", 0.816, 0.9851, 0.5872], ["O", 0.7968, 0.7757, 0.6727], ["Si", 0.1903, 0.3805, 0.8736], ["O", 0.1656, 0.7173, 0.7551], ["O", 0.1592, 0.7868, 0.4832], ["Si", 0.3359, 0.4531, 0.7407], ["O", 0.9157, 0.1397, 0.8812], ["Si", 0.0077, 0.114, 0.5203], ["O", 0.5738, 0.7405, 0.7902], ["O", 0.7809, 0.6246, 0.9465], ["Si", 0.2245, 0.9809, 0.9019], ["N", 0.8894, 0.3714, 0.9813], ["O", 0.5356, 0.5507, 0.483], ["O", 0.2417, 0.1632, 0.5699], ["Si", 0.3525, 0.019, 0.8228], ["O", 0.8501, 0.7957, 0.8929], ["O", 0.7092, 0.3058, 0.6773], ["Si", 0.2842, 0.9811, 0.6677], ["N", 0.933, 0.7997, 0.5394], ["Si", 0.1418, 0.2073, 0.6779], ["O", 0.4247, 0.2644, 0.9666], ["N", 0.2861, 0.8869, 0.7986], ["N", 0.5999, 0.4213, 0.5495], ["O", 0.977, 0.8518, 0.6227], ["N", 0.62, 0.8786, 0.7117], ["O", 0.7005, 0.9657, 0.8768], ["Al", 0.0754, 0.7171, 0.5313], ["O", 0.6578, 0.0461, 0.5297], ["Si", 0.9532, 0.1251, 0.7514], ["Si", 0.647, 0.7701, 0.673], ["O", 0.385, 0.7583, 0.7246], ["O", 0.3737, 0.6798, 0.8331], ["Si", 0.8964, 0.6736, 0.9167], ["Si", 0.2254, 0.4858, 0.6622], ["O", 0.7589, 0.4612, 0.738], ["Si", 0.1983, 0.9365, 0.4862], ["O", 0.6637, 0.1566, 0.83], ["O", 0.97, 0.439, 0.4723], ["O", 0.2839, 0.0231, 0.9462], ["Si", 0.8476, 0.4774, 0.852], ["O", 0.3612, 0.3089, 0.7419], ["N", 0.0693, 0.2582, 0.5206], ["O", 0.378, 0.3904, 0.4488], ["Si", 0.6948, 0.1402, 0.7793], ["Al", 0.8908, 0.8383, 0.7206], ["O", 0.6055, 0.6611, 0.8938], ["Si", 0.5694, 0.2862, 0.5734], ["O", 0.9032, 0.3487, 0.8363], ["O", 0.6234, 0.0888, 0.6645], ["O", 0.3826, 0.1413, 0.7963], ["O", 0.9986, 0.1476, 0.8009], ["O", 0.5194, 0.2869, 0.6228], ["N", 0.8808, 0.3973, 0.5559], ["Si", 0.501, 0.5451, 0.5345], ["O", 0.4916, 0.2071, 0.5386], ["O", 0.422, 0.8364, 0.5771], ["O", 0.4639, 0.0745, 0.7279], ["N", 0.6758, 0.9755, 0.787], ["O", 0.2767, 0.203, 0.4834], ["O", 0.3605, 0.5818, 0.5342], ["Si", 0.6442, 0.2195, 0.6417], ["N", 0.0602, 0.5428, 0.5428], ["Si", 0.0021, 0.3996, 0.521], ["Si", 0.2661, 0.8233, 0.747], ["O", 0.6045, 0.8061, 0.6269], ["N", 0.4457, 0.55, 0.7604], ["Si", 0.6252, 0.0139, 0.838], ["Si", 0.5362, 0.0001, 0.692], ["Si", 0.2791, 0.8662, 0.5749], ["Si", 0.9348, 0.73, 0.6483], ["Al", 0.7797, 0.7459, 0.5254], ["O", 0.3967, 0.8456, 0.9876], ["O", 0.1396, 0.7036, 0.8475], ["O", 0.9702, 0.5736, 0.7522], ["Al", 0.2334, 0.5258, 0.5607], ["O", 0.4837, 0.9792, 0.8434], ["O", 0.1627, 0.6186, 0.992], ["N", 0.0678, 0.0243, 0.478], ["N", 0.7017, 0.2081, 0.5904], ["O", 0.6701, 0.8392, 0.9448], ["O", 0.7871, 0.7379, 0.7545], ["O", 0.4273, 0.9478, 0.6632], ["Si", 0.1479, 0.0794, 0.5975], ["O", 0.5459, 0.5203, 0.8337], ["O", 0.1929, 0.7476, 0.5677], ["N", 0.9456, 0.572, 0.8793], ["O", 0.0269, 0.173, 0.9584], ["O", 0.7434, 0.7115, 0.4737], ["N", 0.2302, 0.9577, 0.617], ["O", 0.7496, 0.3768, 0.4836], ["N", 0.0404, 0.0265, 0.5639], ["Si", 0.5577, 0.1187, 0.5041], ["Si", 0.267, 0.7789, 0.8406], ["O", 0.2627, 0.9481, 0.5312], ["Si", 0.9415, 0.9096, 0.5772], ["N", 0.6352, 0.1274, 0.9796], ["O", 0.1601, 0.4987, 0.9067], ["O", 0.7919, 0.5868, 0.5413], ["Si", 0.9799, 0.2238, 0.8452], ["O", 0.0508, 0.1841, 0.7181], ["O", 0.0788, 0.1578, 0.6344], ["Si", 0.5571, 0.7789, 0.5791], ["Si", 0.4505, 0.1998, 0.7553], ["O", 0.2378, 0.5173, 0.6142], ["N", 0.3562, 0.5142, 0.6902], ["O", 0.2982, 0.9286, 0.4472], ["O", 0.2638, 0.1239, 0.68], ["Si", 0.6486, 0.6949, 0.9409], ["O", 0.9992, 0.7537, 0.6947], ["O", 0.4718, 0.0185, 0.4838], ["O", 0.0778, 0.9855, 0.9087], ["O", 0.3224, 0.3392, 0.8865], ["O", 0.1443, 0.467, 0.8334], ["O", 0.2673, 0.3831, 0.5403], ["O", 0.9966, 0.7209, 0.9503], ["O", 0.1821, 0.3463, 0.6726], ["N", 0.9153, 0.6056, 0.6211], ["Si", 0.4847, 0.6248, 0.805], ["Si", 0.5963, 0.516, 0.8815], ["O", 0.5563, 0.6583, 0.978], ["O", 0.1965, 0.4823, 0.7545], ["O", 0.8715, 0.8903, 0.4437], ["Al", 0.3916, 0.3831, 0.9335], ["Si", 0.2238, 0.2523, 0.5296], ["Si", 0.8275, 0.5753, 0.7621], ["Si", 0.9187, 0.5447, 0.5746], ["Si", 0.444, 0.6257, 0.7123], ["Si", 0.1096, 0.5917, 0.7351], ["O", 0.1054, 0.2617, 0.8686], ["O", 0.5772, 0.6487, 0.6901], ["O", 0.6179, 0.1893, 0.464], ["O", 0.6578, 0.8224, 0.5466], ["Si", 0.7717, 0.9046, 0.9149], ["N", 0.8147, 0.2001, 0.7507], ["O", 0.2645, 0.0626, 0.8612], ["Si", 0.9692, 0.0763, 0.9245], ["Si", 0.7642, 0.096, 0.5597], ["O", 0.8028, 0.5582, 0.8114]]}, "definitions": "The barrier for holes is the channel's valence edge less the insulator's, and that for electrons is the insulator's conduction edge less the channel's. By our own rule, the glass's valence edge passes over one filled level for every 20 anions, which in oxides usually puts it 0.2 to 0.7 eV under the highest, and with nitrogen can put it further. Its conduction edge passes over up to as many empty levels that are spread over fewer than ten atoms.", "notes_on_the_results": {"why_null": "Most of this design's stacks have no gap, so charge can cross their interfaces and pin the line-up. The mean barriers are left null, as are those of each stack with no gap."}, "run_times": ["r²SCAN and HSE06 on the channel's crystal in our DFT code (8 atoms): 120 s on 16 vCPUs (Intel Xeon).", "melt, quench and vibrations of the glass with PET-MAD, 6 runs (119 atoms): 1,418 to 2,712 s each on 4 vCPUs (AMD EPYC, Intel Xeon).", "r²SCAN relaxation of the glass in our DFT code, 6 runs (119 atoms): 96 to 355 s each on 16 vCPUs (AMD EPYC, Intel Xeon).", "levels of the glass in our DFT code, once with HSE06 and twice with dielectric-dependent PBE0, 6 runs (119 atoms): 161 to 348 s each on 16 vCPUs (AMD EPYC, Intel Xeon).", "melt and quench of the insulator on the channel with PET-MAD, 10 runs (241 atoms): 651 to 1,617 s each on 16 vCPUs (AMD EPYC, Intel Xeon).", "r²SCAN relaxation of the stack in our DFT code, 10 runs (241 atoms): 133 to 693 s each on 16 vCPUs (Intel Xeon)."]}